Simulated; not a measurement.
{"formula": "Ba2MgMoO6", "space_group": "Fm-3m", "property": "point defect", "of": {"defect": "F on O's site"}, "method": {"name": "r²SCAN supercell at one k-point, searched from several starting structures in PBEsol, relaxed in VASP, given its energies by single points in our DFT code, corrected for its size, and set against HSE06's band edges", "program": "VASP 6.6.1 for the supercells' structures, with our DFT code for their energies, our DFT code for the band edges and the permittivity, and pydefect 0.10.1 for the correction", "known_error": "Twenty donors' levels were 0.15 eV from measured ones on average, but the seven deeper than 0.1 eV were 0.4 off and the worst 1.4; formation energies were 0.5 eV off for Schottky and Frenkel pairs, nearly all in halides, and a like calculation of neutral oxygen vacancies was 0.8 eV off. All those tests but the oxygen vacancies' had VASP's energies for the supercells, and not our DFT code's. The cells weren't relaxed again in our DFT code, which would usually change the energies only slightly. A capture's relaxation and emission peak are more sensitive to that."}, "notes": ["Charges from +1 to −1 were calculated, in a supercell of 60 atoms whose images lie 9.9 Å apart. There, at one mean-value k-point, away from Γ, VASP relaxed eight defect structures with PBEsol, and then, with r²SCAN, the best at each charge that the defect held. A relaxation stops, often at its first step in the second functional, once it is predicted to gain under 4 meV more in the first or 8 meV in the second, and that gain is counted. One that runs out of steps may have up to 50 meV left. The size correction (after Kumagai and Oba) uses a static permittivity of 23.", "Only the nearest neighbours are listed, so longer bonds may be left out. In such a compound of Mo, HSE06's gap may be too wide as well as too narrow, and the levels' depths err with it. The edges' error also passes into the formation energies of charged states, and of those with a shallow or localised carrier.", "The remaining notes are on the crystal's structure and ground state.", "The gap in r²SCAN is typically 20 to 30% too narrow, by our tests."], "caution": "Some of these results are doubtful; see the notes after them.", "structure": {"cell": {"a": 8.098}, "sites": [["Ba", "8c", 0.25, 0.25, 0.25], ["Mg", "4a", 0, 0, 0], ["Mo", "4b", 0.5, 0.5, 0.5], ["O", "24e", 0.2618, 0, 0]], "relaxed_in": "r²SCAN", "starting_structure": "a calculated one from the Materials Cloud three-dimensional crystals database, as copied in the data set Massive Atomic Diversity"}, "values": {"host_band_gap_eV": 3.46, "stable_charges": [1, 0], "further_charges_may_be_stable": true, "transition_levels": [{"charges": "+1/0", "above_valence_band_eV": 2.71, "below_conduction_band_eV": 0.75, "kind": "electron localised at the defect"}], "formation_energy_with_fermi_level_at_valence_band_top_eV": {"+1": -2.73, "0": -0.03}, "formation_energy_with_fermi_level_in_mid_gap_eV": -1.0, "growth_for_these_energies": {"favours_the_defect": "most", "chemical_potentials_from_elements_at_0_K_eV": {"F": -4.75, "O": -3.36}, "in_equilibrium_with": ["solid MgO from the Materials Project", "solid BaF₂ from the Materials Project", "solid BaMoO₃ from the Materials Project"]}, "unpaired_electrons": {"+1": 0, "0": 1}, "capture_of_a_carrier": {"charge_before": 0, "captures": "hole", "zero_phonon_line_eV": 2.71, "relaxation_energy_eV": 0.9, "mean_phonon_energy_meV": 74, "huang_rhys_factor": 12.2, "classical_barrier_to_nonradiative_capture_eV": 0.91, "emission_peak_if_radiative_eV": 1.81, "emission_width_at_300_K_eV": 0.64}}, "ground_state": {"method": "r²SCAN", "program": "our DFT code", "energy_above_hull_meV_per_atom": 0, "magnetic_order": "none"}, "notes_on_the_results": {"notes": ["Aligned by the mean electrostatic potential, HSE06's valence-band top lies 0.75 eV below r²SCAN's, and its conduction-band bottom 0.24 eV above r²SCAN's, whose gap is 2.47 eV with the supercell's settings. Unless it is said below, a deep level stays put while those edges move, so its depth changes by that edge's shift.", "The formation energies and levels are from single points in our DFT code with r²SCAN, at the same k-point, on the structures that VASP relaxed: the perfect cell's and the defect's at a charge of +1, and also as the trapped electron distorts it. The elements' energies are our DFT code's too, as the chemical potentials are. The structures, the spins, the orbitals that decide which states count and the relaxation that follows a capture are VASP's. So are r²SCAN's own gap and band edges above, and the energy by which the perfect crystal traps a carrier, which therefore compares only roughly with the energies here.", "At the level (+1/0) the electron is localised on a single Mo (one with 1 F and 5 O neighbours). Its energy is taken from the orbital that it fills, in the distorted cell with that orbital empty, since r²SCAN would spread it out, and moves with the conduction-band bottom from r²SCAN to HSE06. It isn't known whether the defect can turn negative, since no starting structure put a second electron into the first one's distortion.", "At a charge of +1, it has 1 Mg at 2.05 Å, 1 Mo at 2.28 Å and 4 Ba at 2.88 Å, where O had 1 Mo at 1.93 Å, 1 Mg at 2.12 Å and 4 Ba at 2.86 Å. At a charge of 0 the defect has the localised electron. 68% of its orbital is on one Mo, with 26% in all on three O nearby. The Mo's 5 bonds to O, of 1.79 to 1.89 Å, lengthen by between 0.01 and 0.10 Å, and its bond to F, of 2.28 Å, shortens by 0.02 Å.", "At a charge of 0 the defect can capture a hole from the valence-band top, which frees 2.71 eV. The atoms then move, by 1.9 amu^½ Å in mass-weighted distance, and give 0.90 eV to phonons, so the emission peaks at 1.81 eV. Of that relaxation, 0.33 eV is the correction for the cell's size, mostly for the ions' polarisation beyond it. The motion and its forces are only those within the cell. By the forces that set off that motion, the phonons' mean energy is 74 meV, and so the Huang–Rhys factor is 12. That makes the band 0.61 eV wide at half its height in the cold, and 0.64 eV at 300 K. The two states' parabolas cross 0.91 eV up, which is the classical barrier to capture without light. Any error in HSE06's gap passes into these energies. Stiff modes rule the phonons' mean energy, so the Huang–Rhys factor is a lower bound. The hole is taken from its band's edge, though by this method it first traps itself in this crystal, by 0.47 eV, which would lower the zero-phonon line by as much. In our tests in GaN, this method's emission peaks were 0.15 to 0.9 eV too low.", "At a charge of −1 the extra electrons spread widely from each of the search's usual starting structures that settled in PBEsol, whose conduction band lies too low. So three distorted starting structures were relaxed again at a k-point where that band lies 0.06 eV higher. None gave a settled structure with those electrons localised in the gap. A DX centre isn't ruled out.", "By this method an electron also traps itself in the perfect crystal, by 0.27 eV, so no more than the rest of its depth binds it to the defect.", "F₂ and O₂ are taken as no richer than at 1000 K and 1 bar, and all else is at 0 K. With the Fermi level less than 2.73 eV above the valence-band top its energy is below zero, so it would form until it had pushed the Fermi level back. When neutral it costs about nothing, so it mixes freely with the host."]}, "run_times": {"this_property": ["Our DFT code, r²SCAN single point (10 atoms, 4×4×4 k-mesh): 5 s on 4 vCPUs (AMD EPYC).", "Our DFT code, HSE06 single point (10 atoms, 4×4×4 k-mesh): 8 s on 16 vCPUs (AMD EPYC).", "Our DFT code, r²SCAN single point with band energies (10 atoms, 5×5×5 k-mesh, bands at 4 k-points): 6 s on 4 vCPUs (Intel Xeon).", "Our DFT code, r²SCAN DFPT Γ-point phonons, permittivity and Born charges with their ground state (10 atoms, 5×5×5 k-mesh, further k-points of its own for the field's response): 22 s on 16 vCPUs (Intel Xeon).", "pydefect, finite-size charge corrections, 11 runs: 2 to 3 s each on 4 vCPUs, summing to 26 s.", "Our DFT code, r²SCAN single point, 3 runs (60 atoms, 1 k-point): from 13 s to 28 s (charged cell) on 4 vCPUs (Intel Xeon), summing to 66 s.", "Our DFT code, r²SCAN single point with band energies (10 atoms, 5×5×5 k-mesh, bands at 16 k-points): 15 s on 4 vCPUs (Intel Xeon).", "Its runs, timed or not, include those on the perfect crystal, and any on an element, but not those behind its hull of competing phases."]}}